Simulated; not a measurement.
{"formula": "Ca6PoSe5", "space_group": "C2/m", "property": "electric field gradients and quadrupole couplings", "method": {"name": "r²SCAN+rVV10", "program": "dft", "known_error": "In our tests on 74 crystals, 83 quadrupole couplings of various elements lay typically 10% from the measured ones, and within 25% four times in five, though small ones can be far off."}, "notes": ["The gradients are for atoms at rest. Vzz is the tensor's principal value of largest size. A coupling is the size of eQVzz/h, for the isotope's tabulated quadrupole moment Q (Stone, IAEA, INDC(NDS)-0833, 2021). A site's number counts its element's sites in the structure's order.", "Spin–orbit coupling is left out, which can move the gradients at and beside Po. In our tests it moved some heavy elements' by next to nothing, and Bi's in Bi₂Se₃ by over half.", "We haven't compared a gradient at Po with measurement, so the known error doesn't cover it.", "The remaining notes are on the crystal's structure and ground state.", "Nearly all the compounds of Po from which the hull is built are copies of like elements' compounds, so a missing competing phase is likelier than usual.", "Without spin–orbit coupling, the gap in r²SCAN+rVV10 of a compound of Pb, Bi or Po can be far wider than the real one, as it is in PbTe and Bi₂Te₃.", "With spin–orbit coupling a gap in r²SCAN+rVV10 is usually too narrow, so it needn't be nearer the real one than the gap without."], "structure": {"cell": {"a": 7.368, "b": 12.753, "c": 7.359, "beta": 109.52}, "sites": [["Ca", "4i", 0.2621, 0, 0.7425], ["Ca", "8j", 0.2402, 0.3257, 0.7439], ["Po", "2a", 0, 0, 0], ["Se", "2d", 0, 0.5, 0.5], ["Se", "4g", 0, 0.3334, 0], ["Se", "4h", 0, 0.1644, 0.5]], "relaxed_in": "r²SCAN+rVV10", "starting_structure": "a guess, made by putting other elements into another crystal's structure, with its cell estimated from like compounds, by learned potentials and a fit to DFT's volumes"}, "values": {"sites": {"Ca1": {"Vzz_1e21_V_per_m2": -0.71, "asymmetry": 0.18, "Vzz_axis": "along its bonds to Po and Se", "isotope": "43Ca", "quadrupole_coupling_size_MHz": 0.701, "highest_NQR_line_MHz": 0.15}, "Ca2": {"Vzz_1e21_V_per_m2": -0.72, "asymmetry": 0.07, "Vzz_axis": "along its bonds to Po and Se", "isotope": "43Ca", "quadrupole_coupling_size_MHz": 0.712, "highest_NQR_line_MHz": 0.153}, "Po": {"Vzz_1e21_V_per_m2": -1.01, "asymmetry": 0.05}, "Se1": {"Vzz_1e21_V_per_m2": 3.03, "asymmetry": 0.33}, "Se2": {"Vzz_1e21_V_per_m2": 1.81, "asymmetry": 0.04}, "Se3": {"Vzz_1e21_V_per_m2": 1.85, "asymmetry": 0.34}}}, "ground_state": {"method": "r²SCAN+rVV10", "program": "dft", "energy_above_hull_meV_per_atom": 27, "magnetic_order": "none"}, "run_times": {"this_property": ["r²SCAN+rVV10 single point with electric field gradients (12 atoms, 5×5×5 k-mesh): 16 s on 16 vCPUs (Intel Xeon)."]}}